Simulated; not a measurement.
{"formula": "Cu2HgSiSe2S2", "space_group": "Fmm2", "property": "effective masses", "method": {"name": "r²SCAN without spin–orbit coupling or phonons, as the bare bands' conductivity masses, averaged over each edge's carriers at 300 K", "program": "The DFT code and BoltzTraP2 26.3.1"}, "notes": ["A carrier's mass is the harmonic mean over directions.", "The distance to the next band is the least at one k-point, among the states within 0.1 eV of the edge.", "Spin–orbit coupling on its heavy atoms can change the masses markedly.", "The remaining notes are on the crystal's structure and ground state.", "r²SCAN puts Cu's and Ag's filled d levels too high, so such a compound's gap is typically 0.6 to 1.1 eV too narrow, and can close."], "caution": "Some of these results are doubtful; see the notes after them.", "structure": {"cell": {"a": 7.92, "b": 7.961, "c": 10.575}, "sites": [["Cu", "8b", 0.25, 0.25, 0], ["Hg", "4a", 0, 0, 0.2378], ["Si", "4a", 0, 0, 0.727], ["Se", "8c", 0, 0.2195, 0.8681], ["S", "8d", 0.2167, 0, 0.6042]], "relaxed_in": "r²SCAN", "starting_structure": "a calculated one from the Open Quantum Materials Database"}, "values": {"electron_mass_mₑ": 0.17, "electron_masses_by_direction_mₑ": {"along b": 0.13, "along a": 0.19, "along c": 0.2}, "electron_density_of_states_mass_mₑ": 0.16, "effective_density_of_conduction_states_at_300_K_per_cm3": 1.6e+18, "conduction_bottom_at": "Γ", "distance_to_the_next_conduction_band_eV": 1.59, "hole_mass_mₑ": 0.93, "hole_masses_by_direction_mₑ": {"along b": 0.63, "along c": 1.0, "along a": 1.6}, "hole_density_of_states_mass_mₑ": 1.4, "effective_density_of_valence_states_at_300_K_per_cm3": 4.1e+19, "valence_top_at": "Γ", "distance_to_the_next_valence_band_eV": 0.0}, "ground_state": {"method": "r²SCAN", "program": "dft", "energy_above_hull_meV_per_atom": 23, "magnetic_order": "none"}, "notes_on_the_results": {"notes": ["The gap of these bands, 0.54 eV, is well under HSE06's with spin–orbit coupling, 1.30, so a light band's mass is probably too light."], "on_the_method": {"known_error": "These bands' gap is far from HSE06's, which our tests don't cover, and a light band's mass can then be off by a factor of two or more."}}, "run_times": {"this_property": ["r²SCAN single point with band energies, 2 runs (8 atoms, 128 k-points): 15 s (bands at 27 k-points) and 18 s (bands at 79 k-points) on 4 vCPUs (AMD EPYC).", "r²SCAN single point with band energies, 4 runs (8 atoms, 128 k-points): from 9 s (bands at 254 k-points) to 32 s (bands at 320 k-points) on 16 vCPUs, summing to 87 s.", "BoltzTraP2, band interpolation and Boltzmann transport (8 atoms, 4 bands, 610 irreducible k-points): 34 s on 4 vCPUs (AMD EPYC).", "Together these used 28 vCPU-minutes."]}}